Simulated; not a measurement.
{"material": "amorphous SiO₂/largely crystalline HfO₂ with an oxide layer of 75% V and 25% Mg", "family": "dipole layers between amorphous silica and largely crystalline hafnia", "design": {"dopant": "Mg", "codopant": "V", "share": 75}, "added_cations_1e14_per_cm2": {"Mg": 1.81, "V": 5.44}, "method": "Learned potentials made this structure. NEP89 quenched the two films, and PET-MAD relaxed them, and then, with every mass set to 25 u, melted the middle of the stack at 5000 K, held it at 3200 K for 4.5 ps, cooled it to 1400 K in 9 ps and then to 100 K, and relaxed it. r²SCAN at 500 eV (PAW, Γ point, dipole correction) then relaxed it for up to 12 steps, towards 0.12 eV/Å. Atoms tagged 0 stayed where the potentials put them, and those tagged 2 moved as one body. The undoped stacks' and crystalline oxides' values were calculated beforehand in the DFT code, with the same PAW files. A threshold shift is the vacuum step of a blank, which is the same stack with a layer of HfO₂, less this stack's.", "check_against_measurements": "This method missed its check: for six elements, differences between mean shifts were 0.32 V off, where 0.25 was allowed and predicting no change gives 0.44. That supports a large change's direction, and not its size. The other quantities are unchecked. No measured shift was compared for V.", "limits": "There is no silicon channel, gate metal or fixed charge, and the layer was put at the interface by hand. The potentials have no explicit long-range electrostatics. PET-MAD's energies favour large dipoles more than r²SCAN's do, so it probably exaggerates differences between layers. The slab's free faces can set its gap. The melt's height is fixed by an assumed volume for each oxide, which the added thickness mostly repeats.", "note": "This is one small glass. Its step scatters from glass to glass by 0.6 to 1.2 V, depending on the layer, so only the mean of many is a prediction. A state's shares are as the DFT code divides it among the atoms, and another division would give other shares.", "zero_of_the_shifts": "The blank only adds HfO₂ to HfO₂, which should shift nothing, yet its vacuum step lies 0.26 ± 0.05 V from that of the stack with no layer, for an unknown cause. So the zero of these shifts is unsure by about that much, and those from the blank were mostly more negative than the measured ones. This layer's mean shift is negative from the blank and positive from the stack with no layer, so the calculation doesn't show which way it moves a threshold.", "threshold_shift_of_all_cells_V": {"mean": -0.154, "standard_error": 0.07, "cells": 122, "mean_from_the_stack_with_no_layer": 0.121}, "r2SCAN": {"vacuum_step_hafnia_less_silica_eV": -1.198, "slab_gap_eV": 1.488, "highest_filled_state_shares": {"O": 0.92, "Si": 0.0, "Hf": 0.05, "Mg": 0.01, "V": 0.02}, "lowest_empty_state_shares": {"O": 0.25, "Si": 0.0, "Hf": 0.03, "Mg": 0.0, "V": 0.72}, "threshold_shift_V": -0.442, "largest_force_left_eV_per_angstrom": 0.064, "dopants": {"Mg": {"effective_coordination_number": 4.23, "oxygen_bond_angstrom": 2.016, "share_of_its_oxygens_on_Si": 0.25, "share_of_its_oxygens_on_Hf": 0.38}, "V": {"effective_coordination_number": 3.95, "oxygen_bond_angstrom": 1.733, "share_of_its_oxygens_on_Si": 0.17, "share_of_its_oxygens_on_Hf": 0.62}}, "Si_O_Si_bridges": 45, "oxygens_on_one_Si": 6, "O_O_bonds": 0}, "HSE06_on_that_structure": {"vacuum_step_hafnia_less_silica_eV": -1.318, "slab_gap_eV": 2.57}, "structure_from_the_learned_potentials": {"cell_angstrom": [10.5, 10.5, 30.0], "elements": "O O Si O Si O Si O O O O Si O Si O O Si O O O O O O Si O O O O Si O O O Si Si Si O O Si O O Si O Si O O Si Si O O Si O Si Si O Si Si O O O O O O O O O O O Si O O Si Si O O Hf Hf O O O Hf Hf O O O O Hf Hf O Hf O Hf Hf O O O O O O O Hf Hf O O O O O O O O O Hf Hf O O O Hf Hf O O Hf O Hf O O O O Hf O Hf Hf O Hf Hf O O O O O Hf O Hf O O O O Mg V O O O V O V O O O O O V V Mg O O O O O O V O", "tags": "0000110011101101010100000011000010000101101100111010111101000110010010101112212211121221222121112122111121111221121212222122211122211222121212211111111111111111111111111", "positions_angstrom": [[2.664, 7.051, 7.716], [5.564, 3.476, 8.188], [6.219, 0.589, 7.218], [2.446, 10.055, 9.128], [4.301, 4.2, 12.052], [6.426, 2.044, 10.864], [6.163, 3.412, 6.687], [1.375, 8.033, 5.683], [7.796, 9.573, 12.808], [6.738, 6.559, 10.273], [9.765, 7.896, 12.495], [8.824, 4.387, 7.505], [5.055, 5.714, 12.201], [5.997, 1.906, 12.447], [7.292, 1.156, 8.33], [0.844, 6.016, 11.796], [5.41, 6.345, 6.194], [4.118, 7.048, 10.094], [6.736, 7.254, 5.884], [0.256, 10.474, 10.366], [0.376, 8.959, 7.935], [8.032, 5.595, 8.185], [9.531, 3.603, 8.745], [0.558, 3.048, 8.767], [3.46, 4.846, 8.766], [6.916, 9.828, 6.483], [7.144, 2.315, 13.481], [8.848, 1.563, 10.41], [0.179, 8.973, 6.336], [4.008, 6.889, 5.5], [3.392, 2.081, 8.788], [5.607, 4.732, 5.87], [1.768, 5.559, 13.059], [7.649, 8.38, 6.675], [3.836, 6.4, 8.643], [9.908, 4.815, 6.364], [5.872, 1.86, 6.22], [8.987, 8.806, 13.57], [5.21, 6.528, 7.792], [1.032, 8.109, 10.344], [10.355, 1.432, 10.944], [7.77, 8.082, 8.285], [5.397, 6.898, 11.087], [9.313, 6.815, 10.145], [9.162, 8.438, 6.037], [3.307, 0.58, 8.165], [7.97, 6.795, 9.251], [6.955, 10.114, 16.455], [8.268, 8.063, 14.823], [0.934, 4.253, 6.259], [2.794, 4.487, 12.428], [4.21, 3.451, 9.051], [7.387, 1.087, 9.967], [5.547, 0.336, 12.568], [0.99, 9.413, 9.393], [6.451, 9.658, 11.93], [0.987, 2.714, 5.637], [4.559, 3.716, 10.569], [1.383, 4.032, 7.788], [1.86, 5.415, 5.626], [4.829, 0.07, 7.914], [0.809, 2.636, 10.314], [6.957, 10.066, 10.429], [2.594, 0.757, 6.71], [7.766, 3.491, 6.706], [10.411, 1.566, 12.549], [0.278, 0.039, 5.83], [2.464, 6.873, 6.096], [5.616, 8.262, 11.918], [0.528, 1.597, 8.019], [10.477, 7.226, 11.202], [1.073, 1.298, 6.489], [9.978, 5.174, 18.88], [2.569, 6.686, 13.903], [0.882, 6.605, 19.235], [2.483, 8.696, 24.08], [1.012, 8.699, 22.686], [4.488, 3.696, 17.903], [8.983, 8.707, 22.479], [2.485, 1.694, 24.079], [9.04, 8.597, 20.316], [7.264, 1.159, 19.107], [5.097, 10.309, 20.8], [1.337, 10.447, 24.5], [1.903, 6.31, 17.48], [2.484, 5.192, 24.077], [10.4, 3.445, 22.964], [10.338, 4.034, 16.571], [7.737, 5.197, 24.064], [3.782, 6.944, 24.45], [5.147, 6.946, 22.974], [0.665, 3.476, 18.302], [3.78, 10.445, 24.455], [10.173, 3.392, 20.795], [10.43, 8.34, 18.84], [1.959, 9.06, 16.664], [8.984, 1.696, 22.482], [3.764, 1.536, 16.115], [1.015, 5.194, 22.681], [5.144, 10.446, 22.976], [3.716, 5.212, 20.409], [4.862, 8.909, 18.739], [1.846, 1.576, 18.177], [2.046, 4.583, 19.484], [3.729, 8.7, 22.494], [7.754, 6.94, 20.414], [2.158, 9.717, 19.696], [4.933, 3.651, 20.651], [7.227, 9.157, 19.443], [6.259, 8.697, 22.68], [5.148, 3.445, 22.973], [8.286, 1.078, 17.087], [9.785, 10.454, 20.746], [6.261, 1.694, 22.687], [10.168, 6.873, 20.901], [10.402, 6.946, 22.962], [1.074, 10.023, 17.98], [9.034, 6.949, 24.432], [6.591, 10.444, 24.498], [7.736, 8.697, 24.065], [8.987, 5.198, 22.479], [3.549, 8.668, 20.407], [1.337, 3.446, 24.5], [9.032, 10.449, 24.442], [3.733, 1.693, 22.493], [6.926, 5.099, 18.966], [7.151, 3.575, 15.036], [2.435, 7.0, 20.449], [7.738, 1.695, 24.07], [10.399, 10.449, 22.967], [3.781, 3.442, 24.449], [6.187, 3.135, 18.953], [8.973, 1.81, 20.368], [6.261, 5.197, 22.679], [6.592, 3.45, 24.495], [1.339, 6.943, 24.495], [4.998, 6.969, 20.834], [9.032, 3.448, 24.435], [8.608, 5.072, 20.36], [3.733, 5.192, 22.493], [6.242, 7.046, 19.061], [1.015, 1.697, 22.685], [6.593, 6.948, 24.493], [3.9, 5.876, 16.014], [1.096, 1.368, 15.024], [4.723, 6.358, 14.271], [5.786, 10.337, 19.256], [4.782, 2.903, 12.861], [2.342, 3.697, 16.988], [6.896, 7.415, 17.189], [10.173, 5.092, 15.247], [5.793, 4.785, 14.691], [3.437, 2.176, 17.505], [0.814, 4.632, 14.011], [10.064, 9.836, 14.197], [7.036, 2.849, 16.997], [4.853, 1.264, 18.578], [0.019, 6.668, 15.584], [10.242, 1.093, 14.273], [3.328, 5.228, 17.36], [1.867, 7.43, 15.684], [8.955, 1.78, 15.298], [7.594, 3.29, 20.517], [9.747, 10.36, 17.297], [4.376, 6.055, 18.625], [9.593, 2.201, 18.476], [5.537, 8.1, 14.955], [6.881, 8.467, 15.845], [8.584, 4.902, 14.66]]}, "structure_after_r2SCAN": {"cell_angstrom": [10.5, 10.5, 30.0], "elements": "O O Si O Si O Si O O O O Si O Si O O Si O O O O O O Si O O O O Si O O O Si Si Si O O Si O O Si O Si O O Si Si O O Si O Si Si O Si Si O O O O O O O O O O O Si O O Si Si O O Hf Hf O O O Hf Hf O O O O Hf Hf O Hf O Hf Hf O O O O O O O Hf Hf O O O O O O O O O Hf Hf O O O Hf Hf O O Hf O Hf O O O O Hf O Hf Hf O Hf Hf O O O O O Hf O Hf O O O O Mg V O O O V O V O O O O O V V Mg O O O O O O V O", "tags": "0000110011101101010100000011000010000101101100111010111101000110010010101112212211121221222121112122111121111221121212222122211122211222121212211111111111111111111111111", "positions_angstrom": [[2.664, 7.051, 7.716], [5.564, 3.476, 8.188], [6.219, 0.589, 7.218], [2.446, 10.055, 9.128], [4.378, 4.146, 12.013], [6.452, 1.986, 10.872], [6.163, 3.412, 6.687], [1.375, 8.033, 5.683], [7.818, 9.493, 12.843], [6.774, 6.552, 10.279], [9.792, 7.827, 12.432], [8.824, 4.387, 7.505], [5.128, 5.656, 12.205], [6.036, 1.84, 12.453], [7.292, 1.156, 8.33], [0.907, 5.977, 11.766], [5.41, 6.345, 6.194], [4.142, 7.014, 10.109], [6.736, 7.254, 5.884], [0.266, 10.442, 10.37], [0.376, 8.959, 7.935], [8.032, 5.595, 8.185], [9.531, 3.603, 8.745], [0.558, 3.048, 8.767], [3.46, 4.846, 8.766], [6.916, 9.828, 6.483], [7.207, 2.192, 13.476], [8.873, 1.546, 10.39], [0.179, 8.973, 6.336], [4.008, 6.889, 5.5], [3.392, 2.081, 8.788], [5.607, 4.732, 5.87], [1.854, 5.462, 12.988], [7.649, 8.38, 6.675], [3.836, 6.4, 8.643], [9.908, 4.815, 6.364], [5.872, 1.86, 6.22], [9.048, 8.717, 13.533], [5.21, 6.528, 7.792], [1.075, 8.077, 10.316], [10.377, 1.409, 10.926], [7.77, 8.082, 8.285], [5.429, 6.863, 11.093], [9.364, 6.776, 10.095], [9.162, 8.438, 6.037], [3.307, 0.58, 8.165], [7.993, 6.792, 9.244], [7.089, 9.85, 16.533], [8.404, 7.915, 14.789], [0.934, 4.253, 6.259], [2.847, 4.412, 12.278], [4.21, 3.451, 9.051], [7.415, 1.048, 9.964], [5.571, 0.277, 12.572], [1.001, 9.396, 9.388], [6.49, 9.607, 11.941], [0.987, 2.714, 5.637], [4.672, 3.706, 10.533], [1.383, 4.032, 7.788], [1.86, 5.415, 5.626], [4.829, 0.07, 7.914], [0.821, 2.622, 10.307], [7.015, 10.022, 10.445], [2.594, 0.757, 6.71], [7.766, 3.491, 6.706], [10.44, 1.529, 12.532], [0.278, 0.039, 5.83], [2.464, 6.873, 6.096], [5.645, 8.221, 11.93], [0.528, 1.597, 8.019], [10.528, 7.172, 11.155], [1.073, 1.298, 6.489], [10.188, 4.872, 18.838], [2.699, 6.523, 13.868], [1.072, 6.316, 19.188], [2.677, 8.389, 24.029], [1.207, 8.392, 22.636], [4.664, 3.376, 17.871], [9.178, 8.4, 22.428], [2.679, 1.387, 24.029], [9.236, 8.301, 20.27], [7.449, 0.873, 19.078], [5.306, 10.006, 20.74], [1.532, 10.14, 24.45], [2.107, 6.03, 17.444], [2.678, 4.885, 24.027], [10.595, 3.138, 22.914], [10.559, 3.788, 16.514], [7.932, 4.891, 24.013], [3.976, 6.638, 24.399], [5.341, 6.64, 22.923], [0.866, 3.177, 18.228], [3.975, 10.138, 24.404], [10.373, 3.087, 20.755], [10.617, 8.05, 18.787], [2.175, 8.808, 16.645], [9.178, 1.39, 22.431], [3.997, 1.256, 16.046], [1.21, 4.888, 22.63], [5.339, 10.139, 22.926], [3.902, 4.91, 20.357], [5.055, 8.585, 18.691], [2.043, 1.274, 18.094], [2.251, 4.278, 19.409], [3.924, 8.393, 22.443], [7.959, 6.643, 20.357], [2.353, 9.409, 19.659], [5.128, 3.359, 20.606], [7.428, 8.872, 19.402], [6.453, 8.39, 22.63], [5.342, 3.138, 22.923], [8.469, 0.824, 17.065], [9.984, 10.153, 20.689], [6.456, 1.388, 22.637], [10.365, 6.574, 20.849], [10.597, 6.64, 22.912], [1.252, 9.738, 17.946], [9.228, 6.643, 24.381], [6.785, 10.137, 24.448], [7.93, 8.391, 24.015], [9.181, 4.891, 22.428], [3.749, 8.369, 20.357], [1.531, 3.14, 24.45], [9.227, 10.142, 24.392], [3.928, 1.386, 22.443], [7.141, 4.798, 18.918], [7.315, 3.395, 15.058], [2.638, 6.694, 20.382], [7.933, 1.388, 24.019], [10.593, 10.142, 22.916], [3.976, 3.135, 24.399], [6.384, 2.85, 18.925], [9.172, 1.515, 20.325], [6.456, 4.891, 22.629], [6.786, 3.143, 24.444], [1.534, 6.637, 24.444], [5.198, 6.664, 20.781], [9.226, 3.141, 24.384], [8.815, 4.773, 20.312], [3.927, 4.885, 22.443], [6.441, 6.726, 19.025], [1.209, 1.39, 22.634], [6.787, 6.641, 24.443], [4.036, 5.551, 15.946], [1.24, 1.235, 14.946], [4.885, 6.188, 14.273], [5.984, 10.018, 19.183], [4.83, 2.854, 12.842], [2.543, 3.387, 16.926], [7.104, 7.134, 17.16], [10.342, 4.898, 15.232], [5.996, 4.638, 14.697], [3.653, 1.853, 17.448], [0.924, 4.496, 13.926], [10.155, 9.738, 14.124], [7.217, 2.601, 16.995], [5.032, 0.925, 18.508], [0.185, 6.462, 15.613], [10.362, 0.982, 14.231], [3.505, 4.913, 17.316], [2.054, 7.17, 15.684], [9.078, 1.613, 15.282], [7.798, 2.997, 20.477], [9.938, 10.108, 17.215], [4.58, 5.737, 18.566], [9.788, 1.914, 18.429], [5.666, 7.906, 15.004], [7.038, 8.236, 15.864], [8.747, 4.728, 14.677]]}, "run_times": ["melt and quench of 2 cells with the learned potential PET-MAD, 64 runs (169 atoms): 4,422 to 5,879 s each on 4 vCPUs (AMD EPYC).", "r²SCAN relaxation, 128 runs (169 atoms): 109 to 1,428 s each on 16 vCPUs (AMD EPYC, Intel Xeon).", "HSE06 single point, 4 runs (169 atoms): 686 to 1,022 s each on 16 vCPUs (AMD EPYC)."]}